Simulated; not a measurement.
{"formula": "In2GaI5", "space_group": "Cm", "property": "Bader charges", "method": {"name": "r²SCAN+rVV10, with Bader's analysis of the density", "program": "our DFT code", "known_error": "In our tests on over 100 crystals, our DFT code's and VASP's mean charges of an element differed by 0.01 e in the median, and by about 0.3 e at most, in perchlorates, where our DFT code's match a calculation with all the electrons."}, "notes": ["Sites are numbered by element in the order of the structure's list, and are given only where an element's atoms differ by 0.05 e or more.", "A Bader charge is not an oxidation state: in a salt it's usually smaller, and in an alloy it also counts how the atoms share the space.", "Our own script averages the atoms' charges, and gives any maximum of the density on a bond between two like atoms of a non-metal or metalloid to those atoms.", "The values leave out spin–orbit coupling.", "The remaining notes are on the crystal's structure and ground state.", "The gap of a halide in r²SCAN+rVV10 is typically 25 to 35% too narrow, by our tests."], "caution": "The crystal's structure or ground state is in some doubt; see the notes after the results.", "structure": {"cell": {"a": 9.624, "b": 11.325, "c": 8.072, "beta": 125.99}, "sites": [["In", "4b", 0, 0.1881, 0], ["Ga", "2a", 0.1544, 0, 0.6776], ["I", "2a", 0.3539, 0, 0.0745], ["I", "2a", 0.7631, 0, 0.0062], ["I", "2a", 0.8499, 0, 0.5806], ["I", "4b", 0.1987, 0.1868, 0.5387]], "relaxed_in": "r²SCAN+rVV10", "starting_structure": "a calculated one from the Alexandria database"}, "values": {"mean_charges_e": {"In": 0.64, "Ga": 1.04, "I": -0.46}, "charges_of_unlike_sites_e": {"I1": -0.46, "I2": -0.6, "I3": -0.42, "I4": -0.42}, "mean_basin_volumes_Å3": {"In": 36.1, "Ga": 14.9, "I": 51.0}}, "ground_state": {"method": "r²SCAN+rVV10", "program": "our DFT code", "energy_above_hull_meV_per_atom": 85, "magnetic_order": "none"}, "notes_on_the_results": {"notes": ["The basins leave out 4% of the cell, where the density is under 0.001 electrons per bohr³.", "The remaining notes are on the crystal's structure and ground state.", "The crystal's relaxation moved far from the starting structure."]}, "run_times": {"this_property": ["Our DFT code, r²SCAN+rVV10 single point with Bader charges (8 atoms, 5×5×5 k-mesh): 2.1 min on 4 vCPUs (Intel Xeon)."]}}